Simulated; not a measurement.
{"formula": "Ba2Zr2O5", "space_group": "P4/mmm", "property": "optical response and colour of a metal", "method": {"name": "r²SCAN", "program": "dft", "known_error": "In our tests on 21 metals, its reflectance near 633 nm missed the measured one by 4 percentage points in the median, but by 19 to 28 in copper, TiN and AuAl₂, and in an earlier test by 38 in VN."}, "notes": ["The spectrum is that of independent particles, without local fields or spin–orbit coupling. The free electrons' damping isn't calculated, but taken as 0.1 eV. The transitions between bands are smeared by 0.1 eV, and their lifetimes, which would smooth peaks and dips, are left out.", "A reflectance is a flat surface's at normal incidence, and the colour is that of its mirror reflection in daylight. They and ε are means over polarisations. The film is free-standing and has that mean ε, and the sunlight is AM1.5G. The sphere is far smaller than the wavelength, and a value for a range is a mean over photon energy. The dip is the lowest clear local minimum from 390 to 750 nm, and its place is only rough."], "caution": "Some of these results are doubtful; see the notes after them.", "structure": {"cell": {"a": 4.203, "c": 8.315}, "sites": [["Ba", "1a", 0, 0, 0], ["Ba", "1b", 0, 0, 0.5], ["Zr", "2h", 0.5, 0.5, 0.2527], ["O", "1c", 0.5, 0.5, 0], ["O", "4i", 0, 0.5, 0.2549]], "relaxed_in": "r²SCAN", "starting_structure": "a calculated one from the Alexandria database"}, "values": {"unscreened_plasma_energy_of_free_electrons_eV": null, "polarisation_of_plasmon_and_onset": "none, as they are those of the mean ε", "lowest_plasmon_eV": null, "interband_onset_eV": null, "reflectance_percent": {"450 nm": 13, "550 nm": 11, "633 nm": 13, "650 nm": 13}, "permittivity_at_633_nm": {"ε1": 2.6, "ε2": 2.3}, "dip_in_reflectance": {"wavelength_nm": 520, "reflectance_percent": 10}, "interband_ε2": {"0.5 eV": 18, "0.75 eV": 12, "1 eV": 7.1, "1.25 eV": 4.4, "1.5 eV": 3.5, "2 eV": 2.2, "3 eV": 1.9, "5 eV": 2.7}, "colour_CIELAB": {"L*": 40, "a*": 8, "b*": -4, "C*": 9}, "sunlight_absorbed_by_an_opaque_piece_percent": 79, "daylight_through_a_10_nm_film_percent": 83, "width_of_hyperbolic_range_eV": 0.0, "absorption_of_a_small_sphere_in_water_um2_per_um3": {"400 to 700 nm": 8.0, "700 to 1350 nm": 14}, "mean_interband_ε2_from_800_to_2500_nm": 8.2}, "ground_state": {"method": "r²SCAN", "program": "dft", "energy_above_hull_meV_per_atom": 95, "magnetic_order": "none"}, "notes_on_the_results": {"notes": ["In this method it is a semimetal, whose few free carriers depend on how the Fermi level is smeared. Their plasma energy comes out about 0.8 eV, which is too rough to count as a value, and the plasmon gets none either.", "Up to 8 eV, the mean ε₂ of the transitions between bands has local peaks of 2.9 at 3.6 eV and 5.5 at 6.2 eV. It is already over 1 at 0.3 eV, the lowest energy that is looked at, so no onset is given. But it falls under 1 higher up. Counting only energies below 5 eV, it stays there longest from 2.53 eV, and that stretch ends at 2.77 eV.", "At 633 nm, depending on the polarisation, it reflects 13% across c and 11% along c, a contrast of 2 points.", "Between 0.5 and 5 eV, a small sphere of it in water absorbs with its most prominent peak at 1.17 eV, where its cross-section for each volume is 15 μm² per μm³ and ε is 0.36 + 4.8i for the polarisation that absorbs most. The sphere's plasmon needs ε₁ near −3.5 and a small ε₂.", "From 0.67 eV to 1.12 eV, ε₁ is negative for one polarisation and positive for another. But to count as hyperbolic it has to be larger in size than ε₂ in both, and no such range is 0.05 eV wide. Within that stretch it comes nearest at 1.04 eV, where ε is −0.68 + 6.3i across c and 0.68 + 6.9i along c.", "The remaining notes are on the crystal's structure and ground state.", "The ground state's bands, in r²SCAN, touch or overlap only slightly, and that functional can close a real gap."]}, "run_times": {"this_property": ["r²SCAN single point with independent-particle optics (9 atoms, 400 k-points, 65 empty bands): 20 min on 4 vCPUs (AMD EPYC)."]}}